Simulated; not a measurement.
{"formula": "Pd3Te2Se6", "space_group": "R-3", "property": "relaxed structure and formation energy", "method": {"name": "r²SCAN", "program": "dft", "known_error": "On compounds other than oxides and halides in our tests, it missed measured formation enthalpies by 0.06 eV per atom and volumes by 1.6% on average. Its competing phases and elements may have used any of our builds. Put on one zero, their energies agreed within 0.13 meV per atom in nine of ten, but about one magnetic run in fifty ended in another state."}, "notes": ["A learned potential took the relaxation's first steps, and DFT finished it. No distortion of lower symmetry was looked for, except any that an order of spins or orbitals brings, so the crystal may be unstable against one.", "The values with spin–orbit coupling rest on a further run, with no atom moved. All the others leave it out.", "The hull is built from a list of measured and predicted phases of these elements, in the same method. Most of those were relaxed by a learned potential and then loosely by DFT, which in a few left the potential's cell as it was.", "In our tests the cohesive energies of 22 transition metals missed by 0.4 eV per atom on average, and a compound carries its elements' errors in proportion.", "The states at the Fermi level are averaged over about 0.1 eV.", "Our list of phases has no other structure of this formula, so none was compared."], "structure": {"cell": {"a": 9.139, "c": 10.695}, "sites": [["Pd", "9d", 0.5, 0, 0.5], ["Te", "6c", 0, 0, 0.1292], ["Se", "18f", 0.0257, 0.2712, 0.3685]], "relaxed_in": "r²SCAN", "before_relaxation": {"source": "a calculated one, made by putting other elements into a structure from the Materials Project or the Crystallography Open Database and relaxing it with the learned potential PET-OMat", "space_group": "R-3", "cell": {"a": 9.199, "c": 10.774}, "sites": [["Pd", "9d", 0.5, 0, 0.5], ["Te", "6c", 0, 0, 0.1295], ["Se", "18f", 0.0226, 0.2733, 0.3671]]}}, "values": {"formation_energy_eV_per_atom": -0.206, "energy_above_hull_meV_per_atom": 64, "cohesive_energy_eV_per_atom": 3.12, "band_gap_eV": 0.0, "states_at_fermi_level_per_eV_per_atom": 0.58, "unenhanced_sommerfeld_coefficient_mJ_per_K2_per_mol_of_atoms": 1.36, "density_g_per_cm3": 6.75, "volume_Å3_per_atom": 23.44, "magnetic_order": "none", "formation_energy_with_spin_orbit_eV_per_atom": -0.202, "band_gap_with_spin_orbit_eV": 0.0, "states_at_fermi_level_with_spin_orbit_per_eV_per_atom": 0.58, "dimensions_of_bonding": 3, "is_polar": false, "nearest_neighbours_Å": {"Se–Se": 2.36, "Pd–Se": 2.63, "Pd–Te": 2.67}, "neighbours": {"Pd": "4 Se (2 at 2.63 and 2 at 2.64 Å) and 2 Te at 2.67 Å [PdSe₄Te₂ octahedron, angles 82 to 98°]", "Te": "3 Pd at 2.67 Å and 1 Te at 2.76 Å", "Se": "1 Se at 2.36 Å and 2 Pd at 2.63 and 2.64 Å"}, "lowest_mixture_of_other_formulas": [{"formula": "PdSe2", "space_group": "Pbca", "share_of_atoms": 0.727, "formation_energy_eV_per_atom": -0.325, "structure_is_from": "the Materials Project"}, {"formula": "Te2Se", "space_group": "C2", "share_of_atoms": 0.182, "formation_energy_eV_per_atom": -0.015, "structure_is_from": "our own calculations"}, {"formula": "PdTe2", "space_group": "P-3m1", "share_of_atoms": 0.091, "formation_energy_eV_per_atom": -0.334, "structure_is_from": "the Materials Project"}], "energy_above_that_mixture_meV_per_atom": 64}, "notes_on_the_results": {"notes": ["Through its 2 Te and 4 Se, Pd shares corners with 8 Pd (Pd–Se/Te–Pd 115 to 118°).", "The formation energy is relative to fcc Pd (ferromagnetic in r²SCAN, unlike the real metal; the moments lower that metal by about 10 meV per Pd atom), trigonal Te and trigonal Se.", "No lower state came from starting with parallel or opposed spins."]}, "run_times": {"relaxation_and_ground_state": ["The learned potential PET-MAD, first guess at the structure, which DFT may not use (11 atoms): 8 s on 4 vCPUs (AMD EPYC).", "r²SCAN single point, 8 runs: from 8 s (11 atoms, 128 k-points, light settings) to 70 s (11 atoms, 128 k-points, spin-polarised, light settings) on 4 vCPUs, summing to 3.9 min.", "r²SCAN single point (22 atoms, 4×4×4 k-mesh, spin-polarised, light settings): 23 s on 16 vCPUs (AMD EPYC).", "r²SCAN relaxation (11 atoms, 160 k-points, 5 steps): 8 s on 16 vCPUs (AMD EPYC).", "r²SCAN single point with band energies (11 atoms, 196 k-points, bands at 148 k-points): 32 s on 4 vCPUs (Intel Xeon 6975P-C).", "r²SCAN single point with density of states (11 atoms, 81 k-points, 648-point k-mesh for the density of states): 21 s on 4 vCPUs (AMD EPYC 9R45).", "r²SCAN+SOC single point with density of states (11 atoms, 81 k-points, 648-point k-mesh for the density of states): 4 s on one H100 GPU.", "Together these used 28 vCPU-minutes and 4 s of an H100."]}}